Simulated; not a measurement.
{"conductor": "TiSi (FeB type)", "space_group": "Pnma (62)", "shape": "a free-standing (001) film with both faces ending in Si and Ti that, as cut, lies 1.13 Å above the next layer, of Si and Ti", "atoms_in_the_bare_cut's_repeat": "Ti10Si10", "nominal_thickness_nm_at_r²SCAN's_lattice": 1.25, "series": ["The (001) films of TiSi (FeB type) with both faces ending in Si and Ti that, as cut, lies 1.13 Å above the next layer, of Si and Ti", "Conductors' bare films of about 1.15 nm in thickness"], "about": "The ballistic conductance counts the channels that are open along the current, with the atoms at rest. It's the most that this perfect periodic structure could pass, with ideal contacts, and isn't a resistivity: a real line conducts far less once it's longer than a mean free path, and roughness can scatter its surface's states most.", "method": "Plane-wave PAW DFT in VASP, in r²SCAN, PBEsol and RPBE, at 450 eV, with the datasets Si and Ti_pv, about 15 Å of vacuum and no dipole correction. The structure is r²SCAN's, and in PBEsol and RPBE it's scaled evenly to that method's own bulk volume, without being relaxed again. The self-consistent run, which gives the work function, has a Gaussian smearing of 0.06 eV, and k-points that span 60 Å or more. In its fixed potential we took the bands and their slopes at 91 k-points in r²SCAN. Our own script then continued each level linearly across its cell of that mesh, found the chemical potential at 300 K, and averaged the number of open channels over the electrons' energies. The bulk's values are calculated likewise, along the same direction. The nominal thickness is that of a layer that holds the conductor's atoms at the bulk's mean volume for an atom. The excess energy is at 0 K, over as much of the bulk crystal as its atoms make. 1 fΩ m² is 10⁻¹⁵ Ω m², and one quantum is 77.5 µS.", "structure_found_by": "It's a flat cut through the crystal. It keeps r²SCAN's bulk lattice along its plane, in the shortest repeat. PBEsol relaxed all its atoms, both as cut and from a shaken start with no symmetry. The shaken one ended no lower, to within 7 meV, so r²SCAN then relaxed the other. Longer repeats and other packings weren't searched, so it needn't be the lowest form, and a real film might reconstruct or break up. r²SCAN's relaxation has 0.1 eV of smearing, and k-points that span 40 Å or more. With those it also tried a start with parallel moments and one with mixed signs. No moment of 0.1 μB stayed that lowers the cell by 3 meV, so the final runs start with no spin.", "tests": "Our sums gave free electrons' exact conductance within 1% in one, two and three dimensions, but they can miscount at a node or a small gap, usually upwards, unless the mesh there is very fine. Several metals' bulk conductances are within about 1% of those that a second code, our DFT code, gave by another method, and CoSi's and CuAl2's within 3%. A finer mesh moved most tested bulks' by at most about 1%. In seven films, of Cu, Ru, Mo, NiAl, MoP, CoSi and NbAs, a cutoff of 600 eV, 5 Å more vacuum, denser k-points or a finer mesh for the bands moved r²SCAN's conductance by at most 1.1%, its excess energy by 0.4% and its work function by 0.03 eV (0.7%). ", "lab_check": "The conductance hasn't been checked against measurements. The work functions missed our check, on 24 clean faces of ten elements, in films of 1.5 nm or more, against Derry, Kern and Worth's recommended values (as arXiv:1902.07811 quotes them). On average r²SCAN's were 0.28 eV (5.9%) off, PBEsol's 0.20 eV (4.2%) and RPBE's 0.41 eV (8.7%), mostly too low, where our mark was 5%. Their changes between faces were 38 to 43% off, against a mark of 35%, though about 89% had the right sign.", "results": {"r²SCAN": {"ballistic_conductance_along": {"[010]": {"in_quanta_of_2e2_over_h_per_nm_of_width": 5.26, "per_area_of_the_cross_section_per_fOhm_m2": 0.327, "the_bulk's_per_fOhm_m2": 0.251, "over_the_bulk's": 1.3, "quanta_with_the_chemical_potential_shifted_by_eV": {"-0.2": 5.85, "-0.1": 5.94, "+0.1": 5.11, "+0.2": 4.99}, "conductivity_over_the_bulk's_if_all_states_had_one_lifetime": 0.887}, "[100]": {"in_quanta_of_2e2_over_h_per_nm_of_width": 3.56, "per_area_of_the_cross_section_per_fOhm_m2": 0.221, "the_bulk's_per_fOhm_m2": 0.239, "over_the_bulk's": 0.926, "quanta_with_the_chemical_potential_shifted_by_eV": {"-0.2": 3.66, "-0.1": 3.03, "+0.1": 4.08, "+0.2": 3.76}, "conductivity_over_the_bulk's_if_all_states_had_one_lifetime": 0.41}}, "density_of_states_at_the_chemical_potential_per_eV_and_atom_of_the_conductor": 0.62, "the_bulk's_density_of_states": 0.239, "work_function_eV": 3.91, "excess_energy_eV_per_atom": 0.296, "excess_energy_per_nominal_surface_J_m2": 2.01}, "PBEsol": {"lengths_scaled_by": 0.9945, "ballistic_conductance_along": {"[010]": {"in_quanta_of_2e2_over_h_per_nm_of_width": 6.27, "per_area_of_the_cross_section_per_fOhm_m2": 0.391, "the_bulk's_per_fOhm_m2": 0.263, "over_the_bulk's": 1.49, "quanta_with_the_chemical_potential_shifted_by_eV": {"-0.2": 6.55, "-0.1": 5.93, "+0.1": 5.09, "+0.2": 4.97}, "conductivity_over_the_bulk's_if_all_states_had_one_lifetime": 0.959}, "[100]": {"in_quanta_of_2e2_over_h_per_nm_of_width": 4.04, "per_area_of_the_cross_section_per_fOhm_m2": 0.252, "the_bulk's_per_fOhm_m2": 0.254, "over_the_bulk's": 0.993, "quanta_with_the_chemical_potential_shifted_by_eV": {"-0.2": 4.25, "-0.1": 3.09, "+0.1": 3.55, "+0.2": 3.73}, "conductivity_over_the_bulk's_if_all_states_had_one_lifetime": 0.415}}, "density_of_states_at_the_chemical_potential_per_eV_and_atom_of_the_conductor": 0.829, "the_bulk's_density_of_states": 0.261, "work_function_eV": 3.97, "excess_energy_eV_per_atom": 0.316, "excess_energy_per_nominal_surface_J_m2": 2.17}, "RPBE": {"lengths_scaled_by": 1.0103, "ballistic_conductance_along": {"[010]": {"in_quanta_of_2e2_over_h_per_nm_of_width": 5.62, "per_area_of_the_cross_section_per_fOhm_m2": 0.345, "the_bulk's_per_fOhm_m2": 0.252, "over_the_bulk's": 1.37, "quanta_with_the_chemical_potential_shifted_by_eV": {"-0.2": 6.29, "-0.1": 5.96, "+0.1": 5.04, "+0.2": 4.76}, "conductivity_over_the_bulk's_if_all_states_had_one_lifetime": 0.923}, "[100]": {"in_quanta_of_2e2_over_h_per_nm_of_width": 3.66, "per_area_of_the_cross_section_per_fOhm_m2": 0.225, "the_bulk's_per_fOhm_m2": 0.243, "over_the_bulk's": 0.925, "quanta_with_the_chemical_potential_shifted_by_eV": {"-0.2": 4.23, "-0.1": 3.09, "+0.1": 3.71, "+0.2": 3.66}, "conductivity_over_the_bulk's_if_all_states_had_one_lifetime": 0.402}}, "density_of_states_at_the_chemical_potential_per_eV_and_atom_of_the_conductor": 0.743, "the_bulk's_density_of_states": 0.273, "work_function_eV": 3.78, "excess_energy_eV_per_atom": 0.262, "excess_energy_per_nominal_surface_J_m2": 1.74}}, "agreement_on_the_conductance_per_area": {"[010]": {"range_across_methods_as_percent_of_their_mean": 18, "it_is": "above the bulk's in every method"}, "[100]": {"range_across_methods_as_percent_of_their_mean": 13, "it_is": "within 3% of the bulk's in at least one method"}}, "inside_the_film": {"about": "In r²SCAN. The shares of the conductance along [010] weigh each state by its projections on the atoms' spheres, which favour d orbitals.", "layers": 20, "spacings_of_the_top_layers_in_the_bulk_and_here_A": [[0.082, -0.098], [1.051, 0.932], [0.082, 0.264]], "percent_of_the_conductance_by_layer_from_the_top": [["Ti", 11.1], ["Si", 0.6], ["Si", 0.6], ["Ti", 10.8], ["Ti", 8.4], ["Si", 0.8], ["Si", 0.7], ["Ti", 7.9], ["Ti", 8.6], ["Si", 0.5], ["Si", 0.5], ["Ti", 8.6], ["Ti", 7.9], ["Si", 0.7], ["Si", 0.8], ["Ti", 8.4], ["Ti", 10.8], ["Si", 0.6], ["Si", 0.6], ["Ti", 11.1]]}, "structure_in_r²SCAN": {"repeat_A": [[3.633, 0.0, 0.0], [0.0, 6.5106, 0.0]], "currents'_directions": {"[010]": [1.0, 0.0, 0.0], "[100]": [0.0, -1.0, 0.0]}, "atoms_A": [["Ti", 0.908, -1.342, 7.657], ["Si", 2.725, -3.025, 7.56], ["Si", 2.725, 0.285, 8.492], ["Ti", 0.908, -4.342, 8.756], ["Ti", 2.725, -2.07, 10.031], ["Si", 0.908, -0.249, 10.057], ["Si", 0.908, -3.51, 11.159], ["Ti", 2.725, 1.18, 11.165], ["Ti", 0.908, -1.123, 12.487], ["Si", 2.725, -2.94, 12.604], ["Si", 2.725, 0.316, 13.596], ["Ti", 0.908, -4.378, 13.713], ["Ti", 2.725, -2.075, 15.035], ["Si", 0.908, -0.255, 15.041], ["Si", 0.908, -3.504, 16.143], ["Ti", 2.725, 1.186, 16.169], ["Ti", 0.908, -1.086, 17.444], ["Si", 2.725, -2.971, 17.708], ["Si", 2.725, 0.23, 18.64], ["Ti", 0.908, -4.597, 18.543]]}, "run_times": ["r²SCAN relaxation of a bulk crystal, in VASP, 2 runs (8 atoms): 117 to 236 s each on 16 vCPUs (AMD EPYC).", "r²SCAN bands of a bulk crystal, in VASP (8 atoms): 3,842 s on 32 vCPUs (AMD EPYC).", "PBEsol relaxation of a bulk crystal, in VASP, 2 runs (8 atoms): 34 to 178 s each on 16 vCPUs (Intel Xeon).", "PBEsol bands of a bulk crystal, in VASP (8 atoms): 1,099 s on 32 vCPUs (AMD EPYC).", "RPBE relaxation of a bulk crystal, in VASP, 2 runs (8 atoms): 49 to 155 s each on 16 vCPUs (AMD EPYC, Intel Xeon).", "RPBE bands of a bulk crystal, in VASP (8 atoms): 1,544 s on 32 vCPUs (AMD EPYC).", "PBEsol relaxation of a film, in VASP, 2 runs (20 atoms): 502 to 503 s each on 32 vCPUs (AMD EPYC).", "r²SCAN relaxation of a film, in VASP (20 atoms): 849 s on 32 vCPUs (AMD EPYC).", "r²SCAN single point of a film, in VASP, 2 runs (20 atoms): 967 to 1,021 s each on 32 vCPUs (AMD EPYC).", "r²SCAN bands of a film, in VASP (20 atoms): 1,650 s on 32 vCPUs (Intel Xeon).", "r²SCAN single point of a bulk crystal, in VASP (8 atoms): 549 s on 16 vCPUs (AMD EPYC).", "PBEsol bands of a film, in VASP (20 atoms): 995 s on 32 vCPUs (AMD EPYC).", "PBEsol single point of a bulk crystal, in VASP (8 atoms): 243 s on 16 vCPUs (AMD EPYC).", "RPBE bands of a film, in VASP (20 atoms): 742 s on 32 vCPUs (AMD EPYC).", "RPBE single point of a bulk crystal, in VASP (8 atoms): 233 s on 16 vCPUs (Intel Xeon)."]}